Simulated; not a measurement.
{"formula": "Sr8Pd3Pt2", "space_group": "Cmmm", "property": "relaxed structure and formation energy", "method": {"name": "r²SCAN", "program": "our DFT code", "known_error": "On alloys and other crystals with few anions or none in our tests, it missed measured formation enthalpies by 0.05 eV per atom and volumes by 1.5% on average. Its competing phases and elements may have used any of our builds. Put on one zero, their energies agreed within 0.13 meV per atom in nine of ten, but about one magnetic run in fifty ended in another state."}, "notes": ["A learned potential took the relaxation's first steps, and DFT finished it. No distortion of lower symmetry was looked for, except any that an order of spins or orbitals brings, so the crystal may be unstable against one.", "The values with spin–orbit coupling rest on a further run, with no atom moved. All the others leave it out. In our tests on six compounds, our DFT code and VASP differed by 0.01 eV per atom on average in the coupling's effect on the formation energy.", "The hull is built from a list of measured and predicted phases of these elements, in the same method. Most of those were relaxed by a learned potential and then loosely by DFT, which in a few left the potential's cell as it was.", "In our tests the cohesive energies of 22 transition metals missed by 0.4 eV per atom on average, and a compound carries its elements' errors in proportion.", "The states at the Fermi level are averaged over about 0.1 eV.", "A label such as Sr1 counts that element's sites, in the structure's order.", "The formation energy is relative to fcc Sr (ferromagnetic in r²SCAN, unlike the real metal; the moments lower that metal by about 8 meV per Sr atom), fcc Pd (ferromagnetic in r²SCAN, unlike the real metal; the moments lower that metal by about 10 meV per Pd atom) and fcc Pt.", "Our list of phases has no other structure of this formula, so none was compared."], "values": {"formation_energy_eV_per_atom": -0.59, "energy_above_hull_meV_per_atom": 40, "cohesive_energy_eV_per_atom": 3.51, "band_gap_eV": 0.0, "states_at_fermi_level_per_eV_per_atom": 0.15, "unenhanced_sommerfeld_coefficient_mJ_per_K2_per_mol_of_atoms": 0.36, "density_g_per_cm3": 5.8, "volume_Å3_per_atom": 31.05, "magnetic_order": "none", "formation_energy_with_spin_orbit_eV_per_atom": -0.568, "band_gap_with_spin_orbit_eV": 0.0, "states_at_fermi_level_with_spin_orbit_per_eV_per_atom": 0.13, "dimensions_of_bonding": 3, "is_polar": false, "nearest_neighbours_Å": {"Sr–Pt": 3.17, "Sr–Pd": 3.19}, "neighbours": {"Sr1": "2 Pt at 3.17 Å, 2 Pd at 3.23 Å and 6 Sr (1 at 3.68, 4 at 3.71 and 1 at 3.75 Å)", "Sr2": "4 Pd at 3.19 Å, 2 Pt at 3.21 Å and 6 Sr (5 at 3.68 and 1 at 3.69 Å)", "Sr3": "2 Pt at 3.19 and 3.21 Å, 3 Pd (1 at 3.19 and 2 at 3.20 Å) and 6 Sr (3 at 3.68, 2 at 3.71 and 1 at 3.72 Å)", "Pd1": "8 Sr at 3.19 Å [cube]", "Pd2": "8 Sr (2 at 3.19, 4 at 3.20 and 2 at 3.23 Å)", "Pt": "8 Sr (2 at 3.17, 2 at 3.19 and 4 at 3.21 Å) [cube]"}, "shortest_distances_of_other_pairs_Å": {"Pd–Pd": 3.68, "Pd–Pt": 3.72}, "lowest_mixture_of_other_formulas": [{"formula": "Sr3Pd2", "space_group": "R-3", "share_of_atoms": 0.577, "formation_energy_eV_per_atom": -0.538, "structure_is_by_analogy": true}, {"formula": "Sr2Pt", "space_group": "Fm-3m", "share_of_atoms": 0.231, "formation_energy_eV_per_atom": -0.714, "structure_is_from": "Alexandria"}, {"formula": "Sr3Pt2", "space_group": "R-3", "share_of_atoms": 0.192, "formation_energy_eV_per_atom": -0.808, "structure_is_from": "the Materials Project"}], "energy_above_that_mixture_meV_per_atom": 40}, "structure": {"cell": {"a": 10.468, "b": 14.8, "c": 5.21}, "sites": [["Sr", "4i", 0, 0.1268, 0], ["Sr", "4i", 0, 0.3754, 0], ["Sr", "8q", 0.2477, 0.3743, 0.5], ["Pd", "2c", 0.5, 0, 0.5], ["Pd", "4g", 0.2516, 0, 0], ["Pt", "4j", 0, 0.249, 0.5]], "relaxed_in": "r²SCAN", "before_relaxation": {"source": "a calculated one from the Alexandria database", "space_group": "Cmmm", "cell": {"a": 10.507, "b": 14.895, "c": 5.267}, "sites": [["Sr", "4i", 0, 0.127, 0], ["Sr", "4i", 0, 0.3754, 0], ["Sr", "8q", 0.2478, 0.3743, 0.5], ["Pd", "2c", 0.5, 0, 0.5], ["Pd", "4g", 0.2505, 0, 0], ["Pt", "4j", 0, 0.249, 0.5]]}}, "notes_on_the_results": {"notes": ["No lower state came from starting with parallel spins.", "It has no gap, as the valence and conduction bands overlap, by at least 0.33 eV.", "With spin–orbit coupling it has no gap, as the valence and conduction bands overlap by at least 0.13 eV. Without it there is none, as they overlap by at least 0.33 eV. The two overlaps come from different k-points, so a change in them needn't all be the coupling's."]}, "run_times": {"relaxation_and_ground_state": ["The learned potential PET-MAD, first guess at the structure, which DFT may not use (13 atoms): 13 s on 4 vCPUs (AMD EPYC).", "Our DFT code, r²SCAN single point, 2 runs (13 atoms): 16 s (105 k-points, light settings) and 36 s (32 k-points, spin-polarised) on 4 vCPUs (AMD EPYC).", "Our DFT code, r²SCAN single point, 3 runs (13 atoms): from 10 s to 14 s (both of those: 105 k-points, spin-polarised, light settings) on 16 vCPUs (AMD EPYC), summing to 36 s.", "Our DFT code, r²SCAN relaxation (13 atoms, 96 k-points, 4 steps): 12 s on 16 vCPUs (AMD EPYC).", "Our DFT code, r²SCAN single point with band energies, 4 runs (13 atoms, 120 k-points): from 12 s (bands at 22 k-points) to 25 s (bands at 327 k-points) on 16 vCPUs (AMD EPYC), summing to 74 s.", "Our DFT code, r²SCAN single point with density of states (13 atoms, 54 k-points, 432-point k-mesh for the density of states): 19 s on 16 vCPUs (AMD EPYC).", "Our DFT code, r²SCAN+SOC single point with density of states (13 atoms, 54 k-points, 432-point k-mesh for the density of states): 48 s on 16 vCPUs (AMD EPYC).", "Our DFT code, r²SCAN+SOC single point with band energies (13 atoms, 54 k-points, bands at 13 k-points): 20 s on 16 vCPUs (AMD EPYC).", "Together these used 60 vCPU-minutes."]}}